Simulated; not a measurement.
{"formula": "Sr2Cu6Zn3", "space_group": "R-3c", "property": "orbital make-up of the electronic states", "method": {"name": "r²SCAN, with Löwdin's projections of the states", "program": "our DFT code", "known_error": "In our tests on 61 crystals, our DFT code and VASP agreed within 0.05 eV on a centre and 1 point on a share nine times in ten, but another choice of orbitals often changes a share by 10 to 60% of itself, and typically moves a centre by 0.1 eV, or by 0.3 for an early metal's d and 0.7 for a metal's p."}, "notes": ["Our DFT code projects the states on free atoms' orbitals, made orthogonal by Löwdin's method, and our own script averages over energy, so counts and shares are approximate.", "A shell's centre is the mean energy of the middle 80% of its filled states, over all its element's atoms, and its marks are the means around their 10% and 90% points. Its count includes its share of the bonds, so a formally empty shell has one too.", "In our tests against measurement (in arXiv:1505.05245 and arXiv:2007.11150), r²SCAN put the d states of Zn and Cd 1.6 to 3.2 eV too high.", "Energies are from the Fermi level, and states are counted down to −12 eV, or −17 for Zn 3d. A shell may have gaps between its marks, so its centre is a mean and needn't be a level. Weight in a distant band can pull a mark far out, and the centre too.", "Densities of states are of both spins, and are converged to about 5%, except beside narrow peaks and in dips. Those at the Fermi level are averaged over about 0.1 eV, so beside a steep edge they take in its tail.", "The empty d shell of Sr is projected on for the shares, and not for the counts.", "The d shell of Sr is wide enough to take in part of the neighbours' states, so its weight at the Fermi level can be too high."], "caution": "Some of these results are doubtful; see the notes after them.", "structure": {"cell": {"a": 7.993, "c": 20.436}, "sites": [["Sr", "12c", 0, 0, 0.0937], ["Cu", "36f", 0.0139, 0.3703, 0.3509], ["Zn", "18e", 0.1945, 0, 0.25]], "relaxed_in": "r²SCAN", "starting_structure": "a guess, made by putting other elements into another crystal's structure, and relaxing or resizing it with learned potentials"}, "values": {"filled_shells": {"Cu 3d": {"electrons_per_atom": 9.8, "centre_eV": -2.99, "lower_mark_eV": -3.7, "upper_mark_eV": -2.3}, "Zn 3d": {"electrons_per_atom": 10.0, "centre_eV": -7.52, "lower_mark_eV": -7.8, "upper_mark_eV": -7.1}}, "states_at_the_fermi_level_per_eV_per_atom": 0.43, "mean_states_per_eV_per_atom_in_ranges_from_the_fermi_level": {"−1.5 to 0 eV": 0.32, "−0.3 to 0 eV": 0.37, "0 to 0.3 eV": 0.42, "0 to 1.5 eV": 0.4}, "shares_at_the_fermi_level_percent": {"Sr 4d": 27, "Cu 3d": 10, "Zn 3d": 1, "the rest": 62}, "states_at_the_fermi_level_per_eV_per_atom_of_its_element": {"Sr 4d": 0.64, "Cu 3d": 0.081, "Zn 3d": 0.01}}, "ground_state": {"method": "r²SCAN", "program": "our DFT code", "energy_above_hull_meV_per_atom": 59, "magnetic_order": "none"}, "notes_on_the_results": {"notes": ["Within 1.5 eV of the Fermi level the density of states, per eV and atom and averaged over about 0.1 eV, is highest (0.47) at +0.35 eV. Within 1.5 eV of the Fermi level it is lowest (0.26) at −0.70 eV.", "The rest of the states lies in shells that aren't named, such as most elements' outer s, or in no orbital, as between the atoms. At the Fermi level it is so large that the named shells are a poor description. Most metals' empty p shells aren't projected on, so their neighbours' counts and shares take in part of that weight."]}, "run_times": {"this_property": ["Our DFT code, r²SCAN single point with density of states, 2 runs (22 atoms, 6×6×6 k-mesh, 10×10×10 k-mesh for the density of states): 78 to 90 s each on 16 vCPUs (Intel Xeon).", "Of these, the runs added for the analysis of the shells (methods run: r²SCAN) used 24 vCPU-minutes.", "Of these, the runs added for the analysis of the Fermi level (methods run: r²SCAN) used 21 vCPU-minutes.", "A calculation may also rest on runs that weren't added for it."]}}